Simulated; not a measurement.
{"formula": "MgPd3B", "space_group": "Cc", "property": "relaxed structure and formation energy", "method": {"name": "r²SCAN", "program": "dft", "known_error": "On alloys and other crystals with few anions or none in our tests, it missed measured formation enthalpies by 0.05 eV per atom and volumes by 1.5% on average. Its competing phases and elements may have used any of our builds. Put on one zero, their energies agreed within 0.13 meV per atom in nine of ten, but about one magnetic run in fifty ended in another state."}, "notes": ["A learned potential took the relaxation's first steps, and DFT finished it. No distortion of lower symmetry was looked for, except any that an order of spins or orbitals brings, so the crystal may be unstable against one.", "The hull is built from a list of measured and predicted phases of these elements, in the same method. Most of those were relaxed by a learned potential and then loosely by DFT, which in a few left the potential's cell as it was.", "In our tests the cohesive energies of 22 transition metals missed by 0.4 eV per atom on average, and a compound carries its elements' errors in proportion.", "The states at the Fermi level are averaged over about 0.1 eV.", "A label such as Pd1 counts that element's sites, in the structure's order."], "values": {"formation_energy_eV_per_atom": -0.486, "energy_above_hull_meV_per_atom": 51, "cohesive_energy_eV_per_atom": 4.53, "band_gap_eV": 0.0, "states_at_fermi_level_per_eV_per_atom": 0.21, "unenhanced_sommerfeld_coefficient_mJ_per_K2_per_mol_of_atoms": 0.49, "density_g_per_cm3": 8.45, "volume_Å3_per_atom": 13.93, "magnetic_order": "none", "dimensions_of_bonding": 3, "is_polar": true, "nearest_neighbours_Å": {"Pd–B": 2.08, "Mg–Pd": 2.63}, "neighbours": {"Mg": "10 Pd at 2.63 to 3.00 Å and 1 B at 2.83 Å [1 more B at 3.18 Å]", "Pd1": "2 B at 2.12 and 2.41 Å (159° apart), 6 Pd at 2.75 to 3.07 Å and 4 Mg (1 at 2.79, 2 at 2.86 and 1 at 2.91 Å)", "Pd2": "2 B at 2.08 and 2.13 Å (146° apart), 3 Mg (1 at 2.63, 1 at 2.68 and 1 at 3.00 Å) and 8 Pd at 2.86 to 3.07 Å", "Pd3": "2 B at 2.08 and 2.10 Å (143° apart), 3 Mg (1 at 2.71, 1 at 2.75 and 1 at 2.87 Å) and 8 Pd at 2.75 to 3.04 Å", "B": "6 Pd (5 at 2.08 to 2.13 and 1 at 2.41 Å) and 1 Mg at 2.83 Å"}, "shortest_distances_of_other_pairs_Å": {"Mg–Mg": 3.61}, "lowest_mixture_of_other_formulas": [{"formula": "Mg2Pd6B", "space_group": "Fm-3m", "share_of_atoms": 0.9, "formation_energy_eV_per_atom": -0.598, "structure_is_from": "Alexandria"}, {"formula": "B", "share_of_atoms": 0.1}], "energy_above_that_mixture_meV_per_atom": 51}, "structure": {"cell": {"a": 9.617, "b": 5.708, "c": 5.578, "beta": 114.46}, "sites": [["Mg", "4a", 0, 0.2007, 0], ["Pd", "4a", 0.0223, 0.2999, 0.5269], ["Pd", "4a", 0.2444, 0.0561, 0.4054], ["Pd", "4a", 0.2627, 0.4271, 0.048], ["B", "4a", 0.2956, 0.2535, 0.7445]], "relaxed_in": "r²SCAN", "before_relaxation": {"source": "a calculated one from the Open Quantum Materials Database", "space_group": "Cc", "cell": {"a": 9.708, "b": 5.739, "c": 5.638, "beta": 114.72}, "sites": [["Mg", "4a", 0, 0.2031, 0], ["Pd", "4a", 0.0212, 0.2981, 0.5255], ["Pd", "4a", 0.2438, 0.0568, 0.4069], ["Pd", "4a", 0.2629, 0.4284, 0.0491], ["B", "4a", 0.2927, 0.2523, 0.7455]]}}, "notes_on_the_results": {"notes": ["The formation energy is relative to hcp Mg, fcc Pd (ferromagnetic in r²SCAN, unlike the real metal; the moments lower that metal by about 10 meV per Pd atom) and α-rhombohedral B.", "Another structure of this formula, one built by analogy with a form of CaPd₃B, in space group Pm-3m, lies 35 meV per atom above the crystal.", "No lower state came from starting with parallel spins.", "Its electrons could fill whole bands, but these overlap the next by at least 1.19 eV."]}, "run_times": {"relaxation_and_ground_state": ["The learned potential PET-MAD, first guess at the structure, which DFT may not use (10 atoms): 16 s on 4 vCPUs (AMD EPYC).", "r²SCAN single point, 2 runs (10 atoms): 15 s (60 k-points, spin-polarised) and 19 s (240 k-points, light settings) on 4 vCPUs (AMD EPYC).", "r²SCAN single point, 3 runs (10 atoms): from 10 s (240 k-points, spin-polarised, light settings) to 15 s (675 k-points) on 16 vCPUs (AMD EPYC), summing to 37 s.", "r²SCAN relaxation (10 atoms, 280 k-points, 6 steps): 17 s on 16 vCPUs (AMD EPYC).", "r²SCAN single point with band energies (10 atoms, 336 k-points, bands at 418 k-points): 22 s on 16 vCPUs (AMD EPYC).", "Together these used 24 vCPU-minutes."]}}